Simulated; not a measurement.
{"formula": "Cd3ZnBr8", "space_group": "R-3m", "property": "spin–orbit splittings at the band edges", "method": {"name": "r²SCAN with spin–orbit coupling", "program": "dft", "known_error": "In our tests on 11 semiconductors with no atom heavier than tellurium, r²SCAN's split-off energies were typically 5% under the measured ones (in Carrier and Wei, arXiv:cond-mat/0403409), while its gaps are usually too narrow, and its spin splittings have had only one test against measurement (Sakano et al., arXiv:1205.3005)."}, "notes": ["The bands, and so the gap, were made self-consistent with spin–orbit coupling, with no atom moved.", "The crystal has an inversion, which with time reversal keeps every level twofold, so no band's spins are split.", "Coordinates of k are in the reciprocal axes of the conventional cell.", "The remaining notes are on the crystal's structure and ground state.", "The gap of a halide in r²SCAN+rVV10 is typically 25 to 35% too narrow, by our tests."], "values": {"r²SCAN_gap_without_the_coupling_eV": 3.53, "r²SCAN_gap_with_the_coupling_eV": 3.41, "valence_top_at": "zone-boundary point k = (0, 0, 1.5)", "conduction_bottom_at": "Γ", "valence_spin_splitting_meV": 0, "valence_spin_splitting_coefficient_α_eV_Å": 0, "conduction_spin_splitting_meV": 0, "conduction_spin_splitting_coefficient_α_eV_Å": 0}, "structure": {"cell": {"a": 7.847, "c": 18.841}, "sites": [["Cd", "9d", 0.5, 0, 0.5], ["Zn", "3b", 0, 0, 0.5], ["Br", "6c", 0, 0, 0.2503], ["Br", "18h", 0.1589, 0.8411, 0.5811]], "relaxed_in": "r²SCAN+rVV10", "starting_structure": "a calculated one from the Alexandria database"}, "ground_state": {"method": "r²SCAN+rVV10", "program": "dft", "energy_above_hull_meV_per_atom": 18, "magnetic_order": "none"}, "notes_on_the_results": {"notes": ["Without the coupling, neither edge is a threefold level that lies clear of the other bands, so no split-off energy is given."]}, "run_times": {"this_property": ["r²SCAN single point, 2 runs (12 atoms): 8 s (3×3×3 k-mesh) and 12 s (5×5×5 k-mesh) on 4 vCPUs (Intel Xeon).", "r²SCAN single point with band energies, 3 runs (12 atoms, 3×3×3 k-mesh): from 9 s (bands at 15 k-points) to 21 s (bands at 40 k-points) on 4 vCPUs (Intel Xeon), summing to 46 s.", "r²SCAN+SOC single point with band energies (12 atoms, 3×3×3 k-mesh, with a search for the band edges over many further k-points): 5 s on 16 vCPUs (AMD EPYC).", "Together these used 5.7 vCPU-minutes."]}}